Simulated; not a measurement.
{"material": "amorphous As₄₂Se₅₈", "nominal_atomic_percent": {"As": 42.0, "Se": 58.0}, "how_its_cells_were_made": "A learned potential (a NEP) cooled 6 melts of about 100 atoms (starting temperature 1200 K) at 0.7 K/ps, under 0.3 GPa, and another, PET-MAD, annealed them. VASP, in r²SCAN+rVV10 without spin, then relaxed each glass's atoms and volume at 0 K. The melts were cooled under a load, which was chosen to bring six trial glasses near their measured densities. So fast a quench leaves more disorder than a real glass has, and the composition may really crystallise or unmix.", "cell": "Number 5 of 6. One cell's values scatter about the glass's.", "atoms_in_the_cell": {"As": 42, "Se": 58}, "structure": {"method": "A learned potential's quench, last relaxed in r²SCAN+rVV10 by our DFT code.", "cubic_cell_side_angstrom": 14.157, "positions_angstrom": {"As": [[6.1, 12.37, 12.15], [0.82, 8.52, 11.08], [4.17, 0.57, 9.12], [13.39, 10.57, 13.66], [2.96, 3.74, 10.51], [6.23, 13.01, 1.51], [1.81, 10.78, 2.5], [8.06, 6.01, 13.21], [5.37, 13.95, 4.99], [1.09, 1.3, 12.66], [12.67, 5.97, 2.23], [4.3, 5.76, 13.16], [11.25, 7.92, 13.99], [7.63, 4.26, 3.18], [2.37, 11.6, 10.97], [1.94, 2.53, 7.13], [7.53, 9.61, 9.93], [11.6, 8.85, 3.73], [13.12, 9.21, 7.04], [4.17, 8.47, 6.94], [10.46, 3.24, 8.71], [10.2, 11.59, 4.98], [2.31, 13.75, 4.37], [1.75, 14.0, 1.91], [8.55, 0.27, 3.32], [11.44, 4.85, 12.94], [8.62, 2.73, 12.6], [4.34, 6.43, 3.46], [1.85, 6.06, 6.77], [0.36, 1.79, 2.75], [8.22, 11.44, 13.08], [3.94, 2.21, 0.19], [7.78, 8.38, 6.84], [14.15, 12.53, 10.73], [11.73, 12.08, 8.95], [7.47, 4.64, 6.57], [10.97, 2.81, 2.32], [2.13, 7.56, 1.09], [10.05, 13.96, 11.59], [11.45, 6.82, 9.74], [11.71, 0.28, 6.5], [4.89, 12.29, 6.87]], "Se": [[8.35, 4.67, 11.19], [5.91, 1.28, 1.22], [13.61, 7.37, 8.72], [11.08, 2.48, 12.71], [1.7, 9.94, 9.32], [6.14, 3.45, 4.9], [6.13, 7.33, 12.76], [0.45, 8.82, 2.47], [2.82, 13.2, 7.81], [10.14, 12.71, 2.83], [2.31, 8.1, 5.41], [11.01, 9.95, 7.91], [4.13, 6.13, 7.53], [1.88, 11.43, 4.89], [8.83, 5.6, 4.81], [12.71, 5.13, 10.91], [12.31, 4.18, 3.77], [4.91, 11.69, 0.02], [4.89, 12.23, 3.35], [3.52, 6.05, 10.88], [4.16, 8.42, 2.05], [6.72, 7.56, 8.95], [10.37, 6.6, 1.73], [9.24, 13.5, 13.84], [10.51, 5.51, 7.89], [13.39, 4.84, 0.2], [12.79, 9.54, 11.51], [10.07, 13.71, 8.15], [6.18, 13.53, 8.52], [9.28, 9.48, 4.21], [5.45, 10.44, 10.85], [6.21, 5.83, 2.03], [0.04, 12.32, 2.0], [13.43, 12.92, 7.45], [12.52, 10.9, 4.65], [1.44, 3.67, 12.39], [9.34, 11.72, 10.93], [1.91, 4.09, 5.29], [12.57, 1.11, 1.59], [12.25, 7.46, 5.62], [5.36, 3.59, 12.9], [2.09, 10.01, 12.74], [7.75, 13.57, 5.42], [1.17, 4.05, 8.92], [7.72, 10.64, 7.74], [5.93, 8.53, 5.26], [2.31, 5.5, 2.28], [11.1, 10.22, 0.49], [0.21, 0.73, 4.93], [9.32, 7.95, 12.54], [13.23, 12.88, 12.93], [12.33, 2.48, 7.26], [3.4, 0.58, 12.65], [8.52, 2.6, 7.41], [0.48, 0.72, 10.38], [8.19, 1.18, 10.81], [4.34, 2.44, 7.56], [9.93, 1.97, 4.33]]}}, "density": {"method": "The volume that VASP's r²SCAN+rVV10 gave after the learned potential's quench.", "known_error": "It was about 4% under the measured density in 32 chalcogenide glasses and films.", "g_per_cm3": 4.52}, "thermal_conductivity": {"method": "Calculated by the harmonic theory of Allen and Feldman, in r²SCAN+rVV10 without spin, by our plane-wave PAW DFT code. That relaxed the cell's atoms again at its volume, to 0.003 eV/Å, and found its force constants by perturbation theory, at 300 eV and Γ. They were interpolated to 4×4×4 wavevectors, with the long-ranged forces of the Born charges. A mode's diffusivity sums its couplings to the others by the heat flux, and we gave that sum's delta function a Gaussian's standard deviation of 0.38 meV, which is four spacings of the lower half of the modes. The modes have Bose–Einstein statistics, and the structure is frozen at every temperature. Anharmonicity, the long free paths of sound waves, any electrons' heat and a film's interfaces are left out.", "known_error": "It usually reads low, and it failed its check on changes. For about 35 chalcogenide glasses and films at room temperature, it gave a median of about 0.75 of the measured value, and 0.6 to 1.15 for eight in ten. Most bulk selenides read about 0.7, as did Ge₂Sb₂Te₅, the best-measured film, while one laboratory's films and two Te-rich glasses mostly read high. It followed the changes among bulk Ge–Ga–Se glasses, but among like tellurides it did worse than assuming none. Other temperatures are unchecked, and many such glasses soften or crystallise below 600 K.", "at_300_k_w_per_m_k": 0.155, "along_x_y_and_z_at_300_k_w_per_m_k": [0.138, 0.17, 0.157], "by_temperature_w_per_m_k": {"100 K": 0.135, "150 K": 0.146, "200 K": 0.151, "250 K": 0.154, "300 K": 0.155, "400 K": 0.157, "500 K": 0.157, "600 K": 0.158}}, "dielectric_response": {"method": "Perturbation theory in r²SCAN+rVV10 by our DFT code, on one shifted k-point, with the ions' part from the harmonic modes at Γ. One soft mode can dominate that part in a cell.", "known_error": "These weren't checked against measurements, and defect levels in a quenched cell's gap can inflate them. In 99 chalcogenide cells the electronic constant was a median 6% above that of a method in VASP, and the static one 9%.", "electronic_dielectric_constant": 9.01, "static_dielectric_constant": 12.8, "mean_born_charges_e": {"As": 1.79, "Se": -1.29}}, "run_times": ["r²SCAN+rVV10 relaxation, perturbation theory with a field and Allen–Feldman sums in our DFT code (100 atoms): 1,286 s on 16 vCPUs (AMD EPYC)."]}